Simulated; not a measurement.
{"formula": "Ba2Mg6Ga3", "space_group": "P-62m", "property": "optical response and colour of a metal", "method": {"name": "r²SCAN", "program": "dft", "known_error": "In our tests on 21 metals, its reflectance near 633 nm missed the measured one by 4 percentage points in the median, but by 19 to 28 in copper, TiN and AuAl₂, and in an earlier test by 38 in VN."}, "notes": ["The spectrum is that of independent particles, without local fields or spin–orbit coupling. The free electrons' damping isn't calculated, but taken as 0.1 eV. The transitions between bands are smeared by 0.1 eV, and their lifetimes, which would smooth peaks and dips, are left out.", "A reflectance is a flat surface's at normal incidence, and the colour is that of its mirror reflection in daylight. They and ε are means over polarisations. The film is free-standing and has that mean ε, and the sunlight is AM1.5G. The sphere is far smaller than the wavelength, and a value for a range is a mean over photon energy. The dip is the lowest clear local minimum from 390 to 750 nm, and its place is only rough.", "The lowest plasmon is taken as the first energy at which ε₁ rises through zero with an ε₂ under 2, or under 5 if that zero is sharp. The strongest peak of energy loss can lie far higher. Over 8 eV ε₁ often grazes zero, so the plasmon can be many eV wide, and another zero could have counted. Its energy hasn't been tested against measurement."], "values": {"unscreened_plasma_energy_of_free_electrons_eV": 3.2, "least_unscreened_plasma_energy_over_polarisations_eV": 2.3, "polarisation_of_plasmon_and_onset": "along c", "lowest_plasmon_eV": 10.5, "interband_onset_eV": null, "reflectance_percent": {"450 nm": 56, "550 nm": 46, "633 nm": 54, "650 nm": 53}, "permittivity_at_633_nm": {"ε1": -3.5, "ε2": 14}, "dip_in_reflectance": {"wavelength_nm": 550, "reflectance_percent": 46}, "interband_ε2": {"0.5 eV": 69, "0.75 eV": 43, "1 eV": 26, "1.25 eV": 21, "1.5 eV": 21, "2 eV": 14, "3 eV": 11, "5 eV": 2.8}, "plasmonic_quality_−ε1/ε2_at_633_nm": 0.25, "colour_CIELAB": {"L*": 76, "a*": 7, "b*": -6, "C*": 9}, "sunlight_absorbed_by_an_opaque_piece_percent": 40, "daylight_through_a_10_nm_film_percent": 32, "width_of_hyperbolic_range_eV": 0.0, "absorption_of_a_small_sphere_in_water_um2_per_um3": {"400 to 700 nm": 19, "700 to 1350 nm": 6.9}, "mean_interband_ε2_from_800_to_2500_nm": 33}, "structure": {"cell": {"a": 8.653, "c": 4.684}, "sites": [["Ba", "2c", "1/3", "2/3", 0], ["Mg", "3f", 0.2048, 0, 0], ["Mg", "3g", 0.7103, 0, 0.5], ["Ga", "3g", 0.3681, 0, 0.5]], "relaxed_in": "r²SCAN", "starting_structure": "a calculated one from the Alexandria database"}, "ground_state": {"method": "r²SCAN", "program": "dft", "energy_above_hull_meV_per_atom": 71, "magnetic_order": "none"}, "notes_on_the_results": {"notes": ["The free electrons' plasma energy is 3.20 eV (2.3 across c and 4.5 along c). The plasmon is given for light polarised along c, where the crystal conducts best. That polarisation's ε₁ first rises through zero at 1.85 eV, but with an ε₂ of 9.3 that is too damped to count as a plasmon. The lowest zero that is sharp, or has little loss, is the plasmon at 10.50 eV.", "Up to 8 eV, the mean ε₂ of the transitions between bands has a local peak of 16 at 2.6 eV. For light polarised along c, the ε₂ of the transitions between bands is already over 1 at 0.3 eV, the lowest energy that is looked at, so no onset is given. A clear window, in which it stays under 1 just above the plasmon, is looked for only where the plasmon lies under 5 eV.", "At 633 nm, by axis, ε is −6.6 + 15i across c and 2.7 + 14i along c. Depending on the polarisation, it reflects 59% across c and 44% along c, a contrast of 15 points.", "Between 0.5 and 5 eV, a small sphere of it in water absorbs with its most prominent peak at 2.16 eV, where its cross-section for each volume is 20 μm² per μm³ and ε is −1.7 + 10i for the polarisation that absorbs most. By 5 eV that cross-section has risen further, to 186. The sphere's plasmon needs ε₁ near −3.5 and a small ε₂.", "From 2.21 eV to 2.49 eV, ε₁ is negative for one polarisation and positive for another, and that is the widest of several such stretches. But to count as hyperbolic it has to be larger in size than ε₂ in both, and no such range is 0.05 eV wide. Within that stretch it comes nearest at 2.28 eV, where ε is 1.8 + 12i across c and −3.6 + 14i along c."]}, "run_times": {"this_property": ["r²SCAN single point with independent-particle optics (11 atoms, 225 k-points, 155 bands, k·p interpolation between the k-points): 87 s on 4 vCPUs (AMD EPYC)."]}}